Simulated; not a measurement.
{"formula": "Cs2MnGaH6", "space_group": "P-3m1", "property": "band gap", "method": {"name": "HSE06, without phonons or spin–orbit coupling, but for the values that name the coupling", "program": "dft", "known_error": "In our tests on eight compounds of Cr, Fe, Co or Ni without moments, HSE06's gap was always wider than the measured one, by 0.5 to 2.3 eV, about as much as it lay above plain r²SCAN's."}, "values": {"band_gap_eV": 3.0, "gap_type": "indirect", "valence_top_at": "Γ", "conduction_bottom_at": "M", "least_direct_gap_eV": 3.05, "least_direct_gap_at": "M", "band_gap_with_spin_orbit_eV": 3.0}, "structure": {"cell": {"a": 6.356, "c": 4.489}, "sites": [["Cs", "2d", "1/3", "2/3", 0.2768], ["Mn", "1a", 0, 0, 0], ["Ga", "1b", 0, 0, 0.5], ["H", "6i", 0.1276, 0.8724, 0.801]], "relaxed_in": "r²SCAN", "starting_structure": "a calculated one, made by putting other elements into a structure from the Materials Project or the Crystallography Open Database and relaxing it with the learned potential PET-OMat"}, "ground_state": {"method": "r²SCAN", "program": "dft", "energy_above_hull_meV_per_atom": 64, "band_gap_eV": 1.67, "magnetic_order": "none"}, "notes_on_the_results": {"notes": ["Spin–orbit coupling doesn't change the gap in r²SCAN on this structure, and so is taken not to change HSE06's."]}, "run_times": {"this_property": ["HSE06 single point with band energies (10 atoms, 60 k-points, bands at 4 k-points): 22 s on 16 vCPUs (Intel Xeon).", "r²SCAN+SOC single point with band energies (10 atoms, 60 k-points, with a search for the band edges over many further k-points): 7 s on 16 vCPUs (Intel Xeon).", "Together these used 7.7 vCPU-minutes.", "Of these, the runs added for a study of the band edges with spin–orbit coupling (methods run: r²SCAN+SOC) used 1.9 vCPU-minutes.", "A calculation may also rest on runs that weren't added for it."]}}